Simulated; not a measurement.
{"what": "The least recoil energy that knocks As off a surface, as in sputtering and in the ion step of plasma atomic layer etching", "surface": "bare In₀.₅Ga₀.₅As(110)", "kick": "It's given to the As atom, along the outward normal.", "series": "Other records change the material, its ending, the modifier, its coverage, the kicked atoms or the angle.", "method": "Born–Oppenheimer molecular dynamics in plane-wave PAW DFT, with r²SCAN in VASP, a cutoff of 400 eV and no dipole correction. It has a shifted 2×2 mesh, Gaussian smearing of 0.08 eV, whose free energy it follows, and the PAW files As, Ga_d and In_d.", "search": "The kicked atoms are given one common velocity, and the rest start still, at 0 K. Velocity Verlet moves them on VASP's forces, with no thermostat and a time step that keeps each move under about 0.1 Å. As bonds stretch, the electrons are solved again from spin-polarised starts, and a lower state is taken. A trial near the threshold then goes back to about where that state became the lower. The energy that it still gains is added to the outward motion of the kicked atoms and their ligands. A trial ends once the leading atom has turned back, or has come clear, with whatever it carries, by 2.5 Å more than the covalent radii's sum and at least 4 Å, or by 0.8 Å less once it's over the whole slab and pulled by under 0.2 eV/Å. One that does neither in 1.6 ps or 700 steps, or that nears the slab's next image, counts as not leaving. One that is clear counts as leaving if it has energy to spare. That is its kinetic energy along the normal, less the binding that remains and the numerical drift of the total energy, of which a hot molecule, or one with atoms that weren't kicked, is charged only its rise's share. The binding comes from the slab and the fragment calculated apart, each neutral and as it stands. Kicks are tried until one that takes it off and one that doesn't lie within 6%. That assumes that a stronger kick never does less, which can fail where the atom runs into others or can take them with it. Where that seemed likely, a weaker kick was tried too.", "limits": "This is one site and one direction, and counts only the first flight. What leaves is taken to be neutral, and the electrons stay in their lowest state that was found. Their total spin is free to change, which a real flight may be too quick for, and would then cost more. There are no vibrations, which would spread the threshold, and no spin–orbit coupling, which would lower it for a heavy open-shell atom. It isn't the ion energy at which sputtering begins, since an ion passes on only part of its energy, and that has to be turned outwards.", "check_against_measurements": "Three thresholds in r²SCAN were checked against electron-beam damage. A threshold's largest part is the energy to free an atom, which was checked by 24 elements' cohesive energies, without zero-point or spin–orbit terms. In r²SCAN those are a mean of 0.36 eV (6%) off, and the differences between elements 0.51 eV (25%), of which 94% have the right sign. The three thresholds meet the marks that were set beforehand, and those differences miss theirs, of 20%. Neither check has a surface of this sort, so it's unchecked.", "slab": "Ga₁₅In₁₅As₃₀, over 146 Å². The slab was cut from the bulk crystal, with 5 atomic layers and a bare, relaxed back. The lowest 2 are held. The alloy is modelled as ordered, with alternate cube planes of In and Ga, so that the two alternate along the face's chains. Its lattice is r²SCAN+rVV10's, from our DFT code. Its free atoms were relaxed in r²SCAN in VASP, to a largest force of 0.04 eV/Å.", "threshold_in_r²SCAN": {"eV": 6.87, "between_eV": [6.864, 7.208], "found": "where the spare energy vanishes, by interpolation", "the_As_leaves_just_above_it_as": "As", "ratio_to_the_frozen_removal_energy": 1.32}, "the_kicked_atoms": {"about": "In r²SCAN, before the kick. Bonds are judged by distance, up to 1.25 times the covalent radii's sum, but none is counted between a compound's cations, and only one for an H on a non-metal. Bader's charges scatter by about 0.1 e between like atoms.", "kicked_mass_Da": 74.9, "depth_of_the_As_under_the_highest_atom_Å": 0.0, "bonds_to_the_rest_Å": {"As–In": [2.6, 2.66], "As–Ga": [2.43]}, "Bader_charges_e": {"the_kicked_As": -0.64, "mean_of_the_atoms_that_hold_it": {"Ga": 0.64, "In": 0.74}}, "the_slab's_gap_on_these_k_points_eV": 1.65}, "frozen_removal_energy": {"about": "The energy to take the kicked atoms far away with every atom frozen, theirs and the slab's, as single points on the r²SCAN structure. The slab and the free atoms are each neutral, and each the lowest that a few starting spins led to. The other methods start from r²SCAN's electronic states, and only rVV10 has long-range dispersion. Nothing relaxes, so it's more than a desorption energy.", "eV": {"r²SCAN": 5.22, "r²SCAN+rVV10": 5.38, "PBEsol": 5.47, "RPBE": 4.52, "HSE06": 5.16}, "the_methods": "agree that it costs energy", "spread_eV": 0.94, "spread_%_of_r²SCAN's": 18.1, "moments_in_r²SCAN_μB": {"free As": 3, "the slab that is left": 1.0}}, "trials_in_r²SCAN": [{"kick_eV": 6.864, "outcome": "As comes clear, but would fall back", "after_fs": 246, "steps_calculated": 57, "highest_rise_Å": 4.1, "kinetic_energy_along_the_normal_eV": 0.13, "binding_that_remains_eV": 0.1, "spare_eV": 0.0, "gained_by_changes_of_spin_state_eV": 0.09, "drift_of_the_total_energy_%_of_the_kick": 0.5}, {"kick_eV": 7.208, "outcome": "As leaves", "after_fs": 182, "steps_calculated": 53, "highest_rise_Å": 4.05, "kinetic_energy_along_the_normal_eV": 0.65, "binding_that_remains_eV": 0.11, "spare_eV": 0.51, "gained_by_changes_of_spin_state_eV": 0.21, "drift_of_the_total_energy_%_of_the_kick": 0.4}, {"kick_eV": 7.604, "outcome": "As leaves", "after_fs": 147, "steps_calculated": 46, "highest_rise_Å": 3.93, "kinetic_energy_along_the_normal_eV": 1.33, "binding_that_remains_eV": 0.12, "spare_eV": 1.19, "gained_by_changes_of_spin_state_eV": 0.13, "drift_of_the_total_energy_%_of_the_kick": 0.3}], "least_energy_of_a_particle_that_could_give_the_kick": {"about": "By the kinematics of one elastic head-on collision, from the r²SCAN threshold. They hold only for one direct hit from behind the atom, as by an electron that has crossed a thin foil, and aren't thresholds for a plasma's ions.", "an_ion_eV": {"He": 35.7, "Ne": 10.3, "Ar": 7.57, "Kr": 6.89, "Xe": 7.42}, "an_electron_keV": 197.0}, "tests_of_the_method": {"The frozen removal energy in r²SCAN on a Γ-centred 3×3 mesh": {"eV": 5.2, "difference_eV": -0.01, "difference_%": -0.2}}, "structure": {"about": "In Å, with atoms counted from 0.", "cell": [[10.16, 0.0, 0.0], [-0.061, 14.347, 0.0], [0.0, 0.0, 23.0]], "symbols": ["As", "As", "As", "In", "In", "In", "Ga", "Ga", "Ga", "As", "As", "As", "As", "As", "As", "In", "In", "In", "Ga", "Ga", "Ga", "As", "As", "As", "As", "As", "As", "In", "In", "In", "Ga", "Ga", "Ga", "As", "As", "As", "As", "As", "As", "In", "In", "In", "Ga", "Ga", "Ga", "As", "As", "As", "As", "As", "As", "In", "In", "In", "Ga", "Ga", "Ga", "As", "As", "As"], "positions": [[9.29, 2.441, 2.0], [2.495, 7.223, 2.001], [5.863, 12.005, 2.002], [0.324, 0.246, 2.726], [3.692, 5.027, 2.726], [7.057, 9.808, 2.729], [7.025, 2.679, 2.833], [0.23, 7.46, 2.834], [3.598, 12.243, 2.835], [6.235, 4.884, 2.186], [9.6, 9.665, 2.185], [2.868, 0.101, 2.187], [9.26, 5.927, 4.338], [2.467, 10.711, 4.339], [5.894, 1.146, 4.337], [0.028, 3.471, 4.278], [3.393, 8.253, 4.278], [6.761, 13.036, 4.279], [6.785, 5.884, 4.382], [-0.008, 10.668, 4.379], [3.418, 1.102, 4.382], [6.013, 8.226, 4.495], [9.381, 13.01, 4.493], [2.648, 3.445, 4.492], [9.305, 9.553, 6.452], [2.503, 14.337, 6.452], [5.932, 4.77, 6.451], [0.051, 7.089, 6.49], [3.41, 11.871, 6.498], [6.849, 2.306, 6.493], [6.819, 9.469, 6.491], [0.017, 14.256, 6.494], [3.444, 4.689, 6.494], [6.042, 11.833, 6.543], [9.476, 2.279, 6.552], [2.679, 7.056, 6.544], [9.275, 13.09, 8.499], [2.54, 3.534, 8.503], [5.911, 8.31, 8.497], [0.023, 10.635, 8.724], [3.441, 1.072, 8.718], [6.807, 5.849, 8.721], [6.809, 13.014, 8.605], [0.075, 3.463, 8.622], [3.443, 8.238, 8.606], [6.069, 1.013, 8.644], [9.434, 5.804, 8.645], [2.649, 10.587, 8.657], [9.468, 2.603, 10.817], [2.673, 7.394, 10.807], [6.052, 12.172, 10.811], [0.3, 0.252, 10.285], [3.669, 5.047, 10.286], [7.033, 9.819, 10.286], [7.123, 2.589, 10.164], [0.329, 7.381, 10.158], [3.701, 12.165, 10.181], [6.142, 4.646, 10.998], [9.509, 9.432, 11.0], [2.715, 14.224, 11.0]], "held_atoms": [0, 1, 2, 3, 4, 5, 6, 7, 8, 9, 10, 11, 12, 13, 14, 15, 16, 17, 18, 19, 20, 21, 22, 23], "kicked_atoms": [57], "direction_of_the_kick": [0, 0, 1], "moves_of_over_0.2_Å_by_the_end_of_the_trial_at_7.208_eV": {"As 37": [0.19, 0.13, 0.35], "In 41": [-0.22, -0.2, 0.22], "Ga 42": [-0.08, 0.25, 0.1], "As 45": [0.1, 0.3, 0.4], "As 48": [0.05, 0.15, 0.16], "In 52": [0.64, 0.03, 0.27], "Ga 54": [-0.32, 0.37, 0.92], "As 57": [-0.65, -0.96, 4.05]}}, "run_times": ["r²SCAN relaxation in VASP (60 atoms): 1,034 s on 32 vCPUs (AMD EPYC).", "single point in VASP (r²SCAN), 7 runs (59 to 60 atoms): 151 to 1,854 s each on 32 vCPUs (AMD EPYC, Intel Xeon).", "single points of a free atom or molecule in VASP, in several spin states (r²SCAN) (1 atoms): 26 s on 16 vCPUs (Intel Xeon).", "a leg of a r²SCAN trajectory in VASP, 9 runs (60 atoms): 1,271 to 5,385 s each on 32 vCPUs (AMD EPYC, Intel Xeon).", "single points in VASP (r²SCAN, r²SCAN+rVV10, PBEsol, RPBE), 2 runs (59 to 60 atoms): 332 to 734 s each on 32 vCPUs (AMD EPYC).", "single points of a free atom or molecule in VASP, in several spin states (r²SCAN, r²SCAN+rVV10, PBEsol, RPBE) (1 atoms): 74 s on 16 vCPUs (AMD EPYC).", "r²SCAN single point in VASP, with Bader's charges by critic2 (60 atoms): 187 s on 32 vCPUs (AMD EPYC).", "single points in VASP (r²SCAN, HSE06), 2 runs (59 to 60 atoms): 4,083 to 9,519 s each on 32 vCPUs (Intel Xeon).", "single points of a free atom or molecule in VASP, in several spin states (r²SCAN, HSE06) (1 atoms): 44 s on 16 vCPUs (AMD EPYC)."]}